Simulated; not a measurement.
{"formula": "Sr2ZnTe2F2", "space_group": "P-4m2", "property": "elastic stiffness", "method": {"name": "r²SCAN, from the stresses under strains of about 1% with the atoms relaxed, at 0 K", "program": "dft", "known_error": "In our tests of r²SCAN on semiconductors and insulators without moments, the bulk modulus was typically 6% from the measured one (167 crystals), and the shear modulus 4%, mostly too high (57)."}, "notes": ["The constants are the independent ones, in Voigt's notation, with x along a and y in the plane of a and b.", "The first three moduli are a polycrystal's, as Hill's means of Reuss's and Voigt's bounds, and they give the sound speeds and the Debye temperature. The hydrostatic bulk modulus is a single crystal's, in the limit of zero pressure. The minimum conductivity is Cahill's estimate of what vibrations alone would carry in the same solid fully disordered, at high temperature, and isn't the crystal's.", "An elastically stable crystal can still have unstable vibrations.", "The values leave out spin–orbit coupling.", "The remaining notes are on the crystal's structure and ground state.", "The gap in r²SCAN is typically 20 to 30% too narrow, by our tests.", "With spin–orbit coupling a gap in r²SCAN is usually too narrow, so it needn't be nearer the real one than the gap without."], "structure": {"cell": {"a": 4.24, "c": 9.348}, "sites": [["Sr", "2g", 0, 0.5, 0.3569], ["Zn", "1a", 0, 0, 0], ["Te", "2g", 0, 0.5, 0.8273], ["F", "1c", 0.5, 0.5, 0.5], ["F", "1d", 0, 0, 0.5]], "relaxed_in": "r²SCAN", "starting_structure": "a calculated one from the Open Quantum Materials Database"}, "values": {"bulk_modulus_GPa": 49.9, "shear_modulus_GPa": 27.2, "young_modulus_GPa": 69.1, "poisson_ratio": 0.27, "elastically_stable": true, "elastic_constants_GPa": {"C11": 103, "C12": 20.6, "C13": 35.8, "C33": 64.3, "C44": 30.7, "C66": 21.5}, "density_g_per_cm3": 5.27, "hydrostatic_bulk_modulus_GPa": 49.4, "bulk_modulus_bounds_GPa": [49.4, 50.5], "shear_modulus_bounds_GPa": [26.0, 28.4], "universal_anisotropy_index": 0.49, "bulk_over_shear_modulus": 1.83, "young_moduli_along_x_y_z_GPa": [82.9, 82.9, 43.5], "linear_compressibilities_along_x_y_z_per_TPa": [5.31, 5.31, 9.64], "longitudinal_sound_speed_km_per_s": 4.04, "transverse_sound_speed_km_per_s": 2.27, "mean_sound_speed_km_per_s": 2.53, "debye_temperature_K": 261, "minimum_lattice_thermal_conductivity_W_per_m_K": 0.57}, "ground_state": {"method": "r²SCAN", "program": "dft", "energy_above_hull_meV_per_atom": 26, "magnetic_order": "none"}, "run_times": {"this_property": ["r²SCAN relaxation in a fixed cell for the elastic constants, 5 runs (7 atoms, 100 k-points): from 11 s (1 step) to 29 s (4 steps) on 4 vCPUs (AMD EPYC), summing to 1.9 min."]}}